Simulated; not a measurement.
{"formula": "MnPd5S", "space_group": "P4/mmm", "property": "orbital make-up of the electronic states", "method": {"name": "r²SCAN, with Löwdin's projections of the states", "program": "our DFT code", "known_error": "In our tests on 61 crystals, our DFT code and VASP agreed within 0.05 eV on a centre and 1 point on a share nine times in ten, but another choice of orbitals often changes a share by 10 to 60% of itself, and typically moves a centre by 0.1 eV, or by 0.3 for an early metal's d and 0.7 for a metal's p."}, "notes": ["Our DFT code projects the states on free atoms' orbitals, made orthogonal by Löwdin's method, and our own script averages over energy, so counts and shares are approximate.", "A shell's centre is the mean energy of the middle 80% of its filled states, over all its element's atoms, and its marks are the means around their 10% and 90% points. Its count includes its share of the bonds, so a formally empty shell has one too.", "Energies are from the Fermi level, and states are counted down to −12 eV, or −17 for S 3p. A shell may have gaps between its marks, so its centre is a mean and needn't be a level. Weight in a distant band can pull a mark far out, and the centre too.", "Densities of states are of both spins, and are converged to about 5%, except beside narrow peaks and in dips. Those at the Fermi level are averaged over about 0.1 eV, so beside a steep edge they take in its tail.", "The rest of the states lies in shells that aren't named, such as most elements' outer s, or in no orbital, as between the atoms. Most metals' empty p shells aren't projected on, so their neighbours' counts and shares take in part of that weight.", "The remaining notes are on the crystal's structure and ground state.", "r²SCAN can give a metal moments that are too large, or that the real one lacks, and can choose the wrong order."], "values": {"filled_shells": {"Mn 3d": {"electrons_per_atom": 5.4, "centre_eV": -2.94, "lower_mark_eV": -4.6, "upper_mark_eV": -1.2}, "Pd 4d": {"electrons_per_atom": 9.3, "centre_eV": -2.94, "lower_mark_eV": -5.0, "upper_mark_eV": -1.1}, "S 3p": {"electrons_per_atom": 4.3, "centre_eV": -6.16, "lower_mark_eV": -7.4, "upper_mark_eV": -1.4}}, "states_at_the_fermi_level_per_eV_per_atom": 0.39, "mean_states_per_eV_per_atom_in_ranges_from_the_fermi_level": {"−1.5 to 0 eV": 0.94, "−0.3 to 0 eV": 0.34, "0 to 0.3 eV": 0.36, "0 to 1.5 eV": 0.35}, "shares_at_the_fermi_level_percent": {"Pd 4d": 61, "S 3p": 20, "Mn 3d": 3, "the rest": 16}, "states_at_the_fermi_level_per_eV_per_atom_of_its_element": {"Mn 3d": 0.08, "Pd 4d": 0.33, "S 3p": 0.54}}, "structure": {"cell": {"a": 3.936, "c": 6.856}, "sites": [["Mn", "1a", 0, 0, 0], ["Pd", "1c", 0.5, 0.5, 0], ["Pd", "4i", 0, 0.5, 0.2867], ["S", "1d", 0.5, 0.5, 0.5]], "relaxed_in": "r²SCAN", "starting_structure": "a calculated one, made by putting other elements into a structure from the Materials Project or the Crystallography Open Database and relaxing it with the learned potential PET-OMat"}, "ground_state": {"method": "r²SCAN", "program": "our DFT code", "energy_above_hull_meV_per_atom": 0, "magnetic_order": "antiferromagnetic"}, "notes_on_the_results": {"notes": ["Within 1.5 eV of the Fermi level the density of states, per eV and atom and averaged over about 0.1 eV, is highest (1.56) at −1.30 eV. Within 1.5 eV of the Fermi level it is lowest (0.29) at the upper end of that range."]}, "run_times": {"this_property": ["Our DFT code, r²SCAN single point with density of states (14 atoms, 243 k-points, 1,445-point k-mesh for the density of states, spin-polarised): 28 s on 16 vCPUs (AMD EPYC)."]}}